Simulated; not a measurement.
{"formula": "Mn2O2(CN2)", "space_group": "C2/m", "property": "magnetic moments under pressure", "method": {"name": "r²SCAN, from cells of slightly less and more volume with the shape and atoms relaxed, at 0 K", "program": "dft", "known_error": "In our tests of r²SCAN on three strongly magnetic metals, the net moment's fall with pressure was within 12% of the measured one in two of them, but three times too small in YFe₂, and in 29 crystals whose d ln m/d ln V was 1 or more, another meta-GGA found no magnetic order in half, and typically differed by a factor of two in the rest."}, "notes": ["The remaining notes are on the crystal's structure and ground state.", "Without a U, r²SCAN can turn an insulating salt or complex with moments into a metal.", "r²SCAN can give a metal moments that are too large, or that the real one lacks, and can choose the wrong order."], "caution": "Some of these results are doubtful; see the notes after them.", "values": {"log_moment_slope_with_log_volume": null, "hydrostatic_bulk_modulus_GPa": null}, "structure": {"cell": {"a": 17.215, "b": 3.072, "c": 5.714, "beta": 102.17}, "sites": [["Mn", "4i", 0.0735, 0, 0.2352], ["Mn", "4i", 0.3849, 0, 0.2304], ["C", "4i", 0.2645, 0, 0.7931], ["O", "4i", 0.0524, 0, 0.8552], ["O", "4i", 0.4266, 0, 0.5531], ["N", "4i", 0.1924, 0, 0.7199], ["N", "4i", 0.3365, 0, 0.8686]], "relaxed_in": "r²SCAN", "starting_structure": "a calculated one from the Alexandria database"}, "ground_state": {"method": "r²SCAN", "program": "dft", "energy_above_hull_meV_per_atom": 195, "magnetic_order": "ferromagnetic", "kind_of_order_is_decided_in_this_method": false}, "notes_on_the_results": {"notes": ["The atoms move on by up to 0.06 Å once they are relaxed more tightly, even with no strain, so the numbers that follow may be far off, and don't count as results. With 2% less and more volume (steps of 0.02 in ln V), and the shape and atoms relaxed, in the same magnetic order, the pressure changes by +2.52 and −2.44 GPa, which is a bulk modulus of 124 GPa. Each 1% of volume changes a by 0.33%, b by 0.37% and c by 0.39%, and the angles too. The integral of the spin density's size, which is 1.20 μB per atom, changes by −0.57% when squeezed and by +0.55% when stretched, so d ln m/d ln V is 0.28. The net moment doesn't change.", "Its elastic constants didn't settle whether the structure is mechanically stable, and these results are for it with its symmetry kept.", "The remaining notes are on the crystal's structure and ground state.", "The crystal's relaxation began in space group P3m1 with 7 atoms in the primitive cell, and didn't keep that symmetry.", "The magnetic order is undecided, since an order that lay near or below parallel spins in rougher runs has no final run on this structure."]}, "run_times": {"this_property": ["r²SCAN relaxation in a fixed cell, 9 runs (28 atoms, 400 k-points, spin-polarised): from 2.7 min to 5.6 min (both of those: 7 steps) on 16 vCPUs (AMD EPYC), summing to 41 min."]}}